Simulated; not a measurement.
{"formula": "PbWO4", "space_group": "I4_1/a", "property": "relaxed structure and formation energy", "method": {"name": "r²SCAN", "program": "dft", "known_error": "On oxides and halides in our tests, it missed measured formation enthalpies by 0.07 eV per atom and volumes by 1% on average. Its competing phases and elements may have used any of our builds. Put on one zero, their energies agreed within 0.13 meV per atom in nine of ten, but about one magnetic run in fifty ended in another state."}, "notes": ["A learned potential took the relaxation's first steps, and DFT finished it. No distortion of lower symmetry was looked for, except any that an order of spins or orbitals brings, so the crystal may be unstable against one.", "The values with spin–orbit coupling rest on a further run, with no atom moved. All the others leave it out. In our tests on four compounds of Pb, formation energies lay 0.12 eV per atom below measured enthalpies on average without the coupling, and 0.03 below with it.", "The hull is built from a list of measured and predicted phases of these elements, in the same method. Most of those were relaxed by a learned potential and then loosely by DFT, which in a few left the potential's cell as it was.", "In our tests the cohesive energies of 22 transition metals missed by 0.4 eV per atom on average, and a compound carries its elements' errors in proportion.", "Without spin–orbit coupling, which lowers free atoms of Tl, Pb, Bi and Po, the cohesive energy is too high.", "The formation energy is relative to fcc Pb, bcc W and O₂ molecules.", "In a wide-gap oxide of Ti, V, Nb, Ta, Mo or W, the gap in r²SCAN is typically 0 to 15% below the measured edge of absorption, by our tests.", "With spin–orbit coupling a gap in r²SCAN is usually too narrow, so it needn't be nearer the real one than the gap without."], "caution": "Some of these results are doubtful; see the notes after them.", "values": {"formation_energy_eV_per_atom": -2.085, "energy_above_hull_meV_per_atom": 0, "cohesive_energy_eV_per_atom": 5.78, "band_gap_eV": 3.66, "gap_is_direct": false, "least_direct_gap_eV": 3.78, "density_g_per_cm3": 8.36, "volume_Å3_per_atom": 15.06, "magnetic_order": "none", "formation_energy_with_spin_orbit_eV_per_atom": -2.014, "band_gap_with_spin_orbit_eV": 3.41, "least_direct_gap_with_spin_orbit_eV": 3.53, "dimensions_of_bonding": 3, "is_polar": false, "nearest_neighbours_Å": {"W–O": 1.79, "Pb–O": 2.61}, "neighbours": {"Pb": "8 O (4 at 2.61 and 4 at 2.65 Å) [PbO₈ triangular dodecahedron]", "W": "4 O at 1.79 Å [WO₄ tetrahedron]", "O": "1 W at 1.79 Å and 2 Pb at 2.61 and 2.65 Å"}, "shortest_distances_of_other_pairs_Å": {"Pb–W": 3.88}, "lowest_mixture_of_other_formulas": [{"formula": "Pb2WO5", "space_group": "C2/m", "share_of_atoms": 0.667, "formation_energy_eV_per_atom": -1.872, "structure_is_from": "the Materials Project"}, {"formula": "WO3", "space_group": "Pbcn", "share_of_atoms": 0.333, "formation_energy_eV_per_atom": -2.313, "structure_is_from": "the Materials Project"}], "energy_above_that_mixture_meV_per_atom": -66}, "measured": ["Measured at 290 K: a = 5.432 Å and c = 12.048 Å (Chipaux et al., Journal of Alloys and Compounds, 2001; COD 9009813). The relaxed volume is 1.7% larger. In the measured cell, the relaxed fractional coordinates put every atom within 0.03 Å of its measured place.", "The measured enthalpy of formation is −1.937 eV per atom, at room temperature, taken here to be of the form with space group I4_1/a (quoted by Friedrich et al., arXiv:1811.08952, 2018).", "The measured optical gap is about 4.3 eV, the position of a strong exciton doublet, at 6 K, from reflection spectra, on a single crystal, taken here to be of the form with space group I4_1/a (Itoh and Fujita, Physical Review B, 2000).", "The measured slope of the gap with pressure is −62 meV/GPa, at room temperature, by optical absorption, on a single crystal (Lacomba-Perales et al., arXiv:1107.3014, 2011).", "The measured bulk modulus is 64 GPa, on a single crystal (quoted by Errandonea et al., arXiv:cond-mat/0504133, 2005).", "The measured pressure of the first change of structure is about 6.2 GPa, to monoclinic PbWO₄-III (P2₁/n), the onset of a partial transition, at room temperature, by Raman scattering, on a single crystal (Manjón et al., arXiv:cond-mat/0606563, 2006).", "Another published value of the pressure of the first change of structure is 9.1 GPa, to the monoclinic fergusonite structure, at room temperature, by x-ray diffraction, on a powder (Errandonea et al., arXiv:cond-mat/0602632, 2006).", "The measured melting point is 1396 K (quoted by Danevich et al., arXiv:nucl-ex/0412021, 2004).", "The measured standard entropy is 28.03 J/(K·mol of atoms), at 298 K, from heat capacities above 51 K (Weller and Kelley, Report of Investigations 6357, 1964).", "The measured linear thermal expansion is 29.5 × 10⁻⁶/K, along c, from 298 to 1,173 K, on a single crystal (Ishii et al., 1996). Expansion usually quickens as a crystal warms, so a value that takes in higher temperatures tends to lie above the one at 300 K.", "The measured linear thermal expansion is 12.8 × 10⁻⁶/K, in the basal plane, from 298 to 1,173 K, on a single crystal (Ishii et al., 1996). Expansion usually quickens as a crystal warms, so a value that takes in higher temperatures tends to lie above the one at 300 K.", "The measured highest Raman-active phonon that isn't an LO mode is 906 cm⁻¹, at room temperature, by Raman scattering, on a single crystal (Manjón et al., arXiv:cond-mat/0606563, 2006).", "The measured static permittivity is 23.6, in the basal plane, at 297.5 K, on a single crystal (quoted by Young and Frederikse, Journal of Physical and Chemical Reference Data, 1973).", "The measured refractive index is 2.163, for light of 632.8 nm polarised along c (quoted by Montalto et al., arXiv:1711.03403, 2017).", "The measured refractive index is 2.234, for light of 632.8 nm polarised in the basal plane (quoted by Montalto et al., arXiv:1711.03403, 2017).", "A measured enthalpy of formation is usually for about 298 K, and from the elements in their standard states. It includes zero-point motion and the heat that the compound and its elements take up from 0 K, which a calculated formation energy leaves out.", "Measured: band gap 4.7 eV (thermoluminescence and photocurrent).", "Measured: band gap 3.9 eV (scheelite).", "Measured: density 8.28 g/cm³ (tetragonal).", "Measured: density 8.235 g/cm³ (specific gravity).", "Measured: density 8.23 g/cm³ (tetragonal).", "Measured: formation enthalpy -268.1 kcal/mol (stolzite).", "Measured: formation enthalpy -1121 kJ/mol (298 K, Kubaschewski's thermochemical tables).", "Measured: optical gap 3.8 eV (Urbach fit of room-temperature absorption edge).", "Measured: optical gap 4.2 eV (room-temperature reflectance maximum).", "Measured: optical gap 4.3 eV (exciton peak from polarized reflectivity).", "Measured: volume 14.89 Å³/atom (diffraction)."], "structure": {"origin_choice": 2, "cell": {"a": 5.481, "c": 12.03}, "sites": [["Pb", "4a", 0, 0.25, 0.125], ["W", "4b", 0, 0.25, 0.625], ["O", "16f", 0.1412, 0.0182, 0.7073]], "relaxed_in": "r²SCAN", "before_relaxation": {"source": "a measured one from the Crystallography Open Database", "space_group": "I4_1/a", "origin_choice": 2, "cell": {"a": 5.432, "c": 12.048}, "sites": [["Pb", "4a", 0, 0.25, 0.125], ["W", "4b", 0, 0.25, 0.625], ["O", "16f", 0.1416, 0.0158, 0.7092]]}}, "notes_on_the_results": {"notes": ["Through its 8 O, Pb shares edges with 4 Pb, and corners with 8 W. Through its 4 O, W shares corners with 8 Pb.", "Another structure of this formula, a measured one (COD 9007617) in space group P2_1/c, lies 4 meV per atom above the crystal, which counts as a tie, and has nearly the same volume.", "The relaxed crystal is itself among the listed phases, one from the Materials Project, and the Materials Project or the COD lists a sample in its space group.", "No moments survive from a start with parallel spins.", "The band gap is indirect, from a point near k = (0.34, 0.4, 0) to a point near k = (0.48, 0.02, 0). The least direct gap lies at a point near k = (0.46, 0.01, 0). Here k is in the reciprocal axes of the conventional cell."]}, "run_times": {"relaxation_and_ground_state": ["r²SCAN single point, 2 runs (12 atoms): 6 s (32 k-points) and 8 s (75 k-points, spin-polarised) on 4 vCPUs (Intel Xeon).", "r²SCAN relaxation, 2 runs (12 atoms): 6 s (200 k-points, 2 steps) and 19 s (75 k-points, 6 steps) on 4 vCPUs (Intel Xeon).", "r²SCAN single point with band energies, 3 runs (12 atoms, 75 k-points): from 6 s (bands at 51 k-points) to 7 s (bands at 35 k-points) on 4 vCPUs (Intel Xeon), summing to 19 s.", "r²SCAN+SOC single point with band energies, 2 runs (12 atoms, 32 k-points): 8 s (bands at 11 k-points) and 18 s (with a search for the band edges over many further k-points) on 4 vCPUs.", "Together these used 5.6 vCPU-minutes."]}}